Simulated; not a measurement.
{"formula": "MgAu2Al", "space_group": "Fm-3m", "property": "orbital make-up of the electronic states", "method": {"name": "r²SCAN, with Löwdin's projections of the states", "program": "our DFT code", "known_error": "In our tests on 61 crystals, our DFT code and VASP agreed within 0.05 eV on a centre and 1 point on a share nine times in ten, but another choice of orbitals often changes a share by 10 to 60% of itself, and typically moves a centre by 0.1 eV, or by 0.3 for an early metal's d and 0.7 for a metal's p."}, "notes": ["Our DFT code projects the states on free atoms' orbitals, made orthogonal by Löwdin's method, and our own script averages over energy, so counts and shares are approximate.", "A shell's centre is the mean energy of the middle 80% of its filled states, over all its element's atoms, and its marks are the means around their 10% and 90% points. Its count includes its share of the bonds, so a formally empty shell has one too.", "Energies are from the Fermi level, and states are counted down to −12 eV, or −17 for Al 3p. A shell may have gaps between its marks, so its centre is a mean and needn't be a level. Weight in a distant band can pull a mark far out, and the centre too.", "Densities of states are of both spins, and are converged to about 5%, except beside narrow peaks and in dips. Those at the Fermi level are averaged over about 0.1 eV, so beside a steep edge they take in its tail.", "These states are calculated without spin–orbit coupling, which would split Au 5d."], "caution": "Some of these results are doubtful; see the notes after them.", "structure": {"cell": {"a": 6.435}, "sites": [["Mg", "4a", 0, 0, 0], ["Au", "8c", 0.25, 0.25, 0.25], ["Al", "4b", 0.5, 0.5, 0.5]], "relaxed_in": "r²SCAN", "starting_structure": "a calculated one from the Materials Project"}, "values": {"filled_shells": {"Au 5d": {"electrons_per_atom": 9.7, "centre_eV": -5.55, "lower_mark_eV": -6.8, "upper_mark_eV": -4.0}, "Al 3p": {"electrons_per_atom": 2.9, "centre_eV": -4.13, "lower_mark_eV": -7.8, "upper_mark_eV": -0.7}}, "states_at_the_fermi_level_per_eV_per_atom": 0.25, "mean_states_per_eV_per_atom_in_ranges_from_the_fermi_level": {"−1.5 to 0 eV": 0.26, "−0.3 to 0 eV": 0.25, "0 to 0.3 eV": 0.25, "0 to 1.5 eV": 0.26}, "shares_at_the_fermi_level_percent": {"Al 3p": 38, "Au 5d": 13, "the rest": 49}, "states_at_the_fermi_level_per_eV_per_atom_of_its_element": {"Au 5d": 0.064, "Al 3p": 0.38}}, "ground_state": {"method": "r²SCAN", "program": "our DFT code", "energy_above_hull_meV_per_atom": 47, "magnetic_order": "none"}, "notes_on_the_results": {"notes": ["Within 1.5 eV of the Fermi level the density of states, per eV and atom and averaged over about 0.1 eV, is highest (0.30) at the upper end of that range. Within 1.5 eV of the Fermi level it is lowest (0.25) at +0.40 eV.", "The rest of the states lies in shells that aren't named, such as most elements' outer s, or in no orbital, as between the atoms. At the Fermi level it is so large that the named shells are a poor description. Most metals' empty p shells aren't projected on, so their neighbours' counts and shares take in part of that weight.", "The remaining notes are on the crystal's structure and ground state.", "The crystal lies 47 meV per atom above another structure of this formula, one built by analogy with a form of MgAu₂Ga, in space group P6_3/mmc."]}, "run_times": {"this_property": ["Our DFT code, r²SCAN single point with density of states (4 atoms, 10×10×10 k-mesh, 18×18×18 k-mesh for the density of states): 8 s on 4 vCPUs (Intel Xeon)."]}}